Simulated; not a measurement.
{"formula": "Ca2Pt3Ge5", "space_group": "Ibam", "property": "orbital make-up of the electronic states", "method": {"name": "r²SCAN, with Löwdin's projections of the states", "program": "our DFT code", "known_error": "In our tests on 61 crystals, our DFT code and VASP agreed within 0.05 eV on a centre and 1 point on a share nine times in ten, but another choice of orbitals often changes a share by 10 to 60% of itself, and typically moves a centre by 0.1 eV, or by 0.3 for an early metal's d and 0.7 for a metal's p."}, "notes": ["Our DFT code projects the states on free atoms' orbitals, made orthogonal by Löwdin's method, and our own script averages over energy, so counts and shares are approximate.", "A shell's centre is the mean energy of the middle 80% of its filled states, over all its element's atoms, and its marks are the means around their 10% and 90% points. Its count includes its share of the bonds, so a formally empty shell has one too.", "Energies are from the Fermi level, and states are counted down to −12 eV, or −17 for Ge 4s and Ge 4p. A shell may have gaps between its marks, so its centre is a mean and needn't be a level. Weight in a distant band can pull a mark far out, and the centre too.", "Densities of states are of both spins, and are converged to about 5%, except beside narrow peaks and in dips. Those at the Fermi level are averaged over about 0.1 eV, so beside a steep edge they take in its tail.", "The rest of the states lies in shells that aren't named, such as most elements' outer s, or in no orbital, as between the atoms. Most metals' empty p shells aren't projected on, so their neighbours' counts and shares take in part of that weight.", "The empty d shell of Ca is projected on for the shares, and not for the counts.", "The d shell of Ca is wide enough to take in part of the neighbours' states, so its weight at the Fermi level can be too high.", "These states are calculated without spin–orbit coupling, which would split Pt 5d."], "values": {"filled_shells": {"Pt 5d": {"electrons_per_atom": 9.0, "centre_eV": -4.06, "lower_mark_eV": -6.0, "upper_mark_eV": -2.0}, "Ge 4s": {"electrons_per_atom": 1.5, "centre_eV": -8.88, "lower_mark_eV": -11.7, "upper_mark_eV": -2.4}, "Ge 4p": {"electrons_per_atom": 3.0, "centre_eV": -3.73, "lower_mark_eV": -7.8, "upper_mark_eV": -0.7}}, "states_at_the_fermi_level_per_eV_per_atom": 0.31, "mean_states_per_eV_per_atom_in_ranges_from_the_fermi_level": {"−1.5 to 0 eV": 0.42, "−0.3 to 0 eV": 0.36, "0 to 0.3 eV": 0.28, "0 to 1.5 eV": 0.27}, "shares_at_the_fermi_level_percent": {"Ge 4p": 48, "Pt 5d": 19, "Ca 3d": 14, "Ge 4s": 9, "the rest": 9}, "states_at_the_fermi_level_per_eV_per_atom_of_its_element": {"Ca 3d": 0.22, "Pt 5d": 0.2, "Ge 4s": 0.056, "Ge 4p": 0.3}}, "structure": {"cell": {"a": 10.345, "b": 11.84, "c": 6.177}, "sites": [["Ca", "8j", 0.2305, 0.3675, 0], ["Pt", "4a", 0, 0, 0.25], ["Pt", "8j", 0.1121, 0.6383, 0], ["Ge", "4b", 0.5, 0, 0.25], ["Ge", "8g", 0, 0.2275, 0.25], ["Ge", "8j", 0.1561, 0.1034, 0]], "relaxed_in": "r²SCAN", "starting_structure": "a calculated one from the Open Quantum Materials Database"}, "ground_state": {"method": "r²SCAN", "program": "our DFT code", "energy_above_hull_meV_per_atom": 3, "magnetic_order": "none"}, "notes_on_the_results": {"notes": ["Within 1.5 eV of the Fermi level the density of states, per eV and atom and averaged over about 0.1 eV, is highest (0.47) at −0.65 eV. Within 1.5 eV of the Fermi level it is lowest (0.20) at +0.50 eV."]}, "run_times": {"this_property": ["Our DFT code, r²SCAN single point with density of states, 2 runs (20 atoms, 7×7×7 k-mesh, 12×12×12 k-mesh for the density of states): 95 to 99 s each on 16 vCPUs (AMD EPYC).", "Of these, the runs added for the analysis of the shells (methods run: r²SCAN) used 25 vCPU-minutes.", "Of these, the runs added for the analysis of the Fermi level (methods run: r²SCAN) used 26 vCPU-minutes.", "A calculation may also rest on runs that weren't added for it."]}}